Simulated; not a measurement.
{"formula": "YAsO3", "space_group": "R3m", "property": "Bader charges", "method": {"name": "r²SCAN, with Bader's analysis of the density", "program": "our DFT code", "known_error": "In our tests on over 100 crystals, our DFT code's and VASP's mean charges of an element differed by 0.01 e in the median, and by about 0.3 e at most, in perchlorates, where our DFT code's match a calculation with all the electrons."}, "notes": ["A Bader charge is not an oxidation state: in a salt it's usually smaller, and in an alloy it also counts how the atoms share the space.", "Our own script averages the atoms' charges, and gives any maximum of the density on a bond between two like atoms of a non-metal or metalloid to those atoms.", "The remaining notes are on the crystal's structure and ground state.", "The gap in r²SCAN is typically 20 to 30% too narrow, by our tests."], "structure": {"cell": {"a": 6.092, "c": 8.114}, "sites": [["Y", "3a", 0, 0, 0], ["As", "3a", 0, 0, 0.3554], ["O", "9b", 0.1922, 0.8078, 0.8983]], "relaxed_in": "r²SCAN", "starting_structure": "a calculated one from the Alexandria database"}, "values": {"mean_charges_e": {"Y": 2.28, "As": 1.73, "O": -1.34}, "mean_basin_volumes_Å3": {"Y": 13.6, "As": 19.6, "O": 17.4}}, "ground_state": {"method": "r²SCAN", "program": "our DFT code", "energy_above_hull_meV_per_atom": 77, "magnetic_order": "none"}, "run_times": {"this_property": ["Our DFT code, r²SCAN single point with Bader charges (5 atoms, 500 k-points): 8 s on 4 vCPUs (AMD EPYC)."]}}